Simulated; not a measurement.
{"formula": "Sb3AsTe6", "space_group": "P2_1/m", "property": "surface energy and band edges", "of": {"face": "(0 0 1)", "terminations": ["Te, with Sb at 0.96 Å, Te at 1.64 Å and Te at 1.88 Å beneath it as cut", "Te, with Sb at 0.70 Å, Te at 1.62 Å and Sb at 2.20 Å beneath it as cut"]}, "method": {"name": "r²SCAN+rVV10 on a slab, with HSE06 for the band edges that are marked so", "program": "dft", "known_error": "In our tests on ten faces, ionisation energies were on average 0.4 eV off in HSE06 and 0.8 in r²SCAN, and up to 1.1 and 1.7 too low (MgO), and seven faces' affinities 0.3 and 0.4 eV off on average, and up to 0.9 and 1.2; the surface energy is untested."}, "notes": ["Layers, chains or molecules can stay where the learned potential left them, with forces under the limit, so the outer atoms' moves are unsure.", "The slab's two sides differ, so its energy and stress are their means, and any pair of numbers is in the order of the terminations.", "The slab is bare and stoichiometric. A learned potential (PET-OMat) chose its cut and starting positions, from which r²SCAN+rVV10 relaxed it, with its middle held. A reconstruction may have been missed.", "The values leave out spin–orbit coupling.", "The remaining notes are on the crystal's structure and ground state.", "Without spin–orbit coupling, a narrow gap in r²SCAN+rVV10 of a compound of Sb, Te, Hg or Tl can be too wide as well as too narrow."], "caution": "The crystal's structure or ground state is in some doubt; see the notes after the results.", "values": {"mean_surface_energy_J_per_m2": 0.23, "ionisation_energy_eV": [4.52, 4.65], "electron_affinity_eV": [4.35, 4.48], "ionisation_energy_hse06_eV": [4.6, 4.76], "electron_affinity_hse06_eV": [4.24, 4.4], "mean_tensile_surface_stress_averaged_over_directions_N_per_m": 0.1, "outer_atoms_move_out_from_slab_middle_A": [{"Te": -0.04}, {"Te": -0.05}]}, "structure": {"cell": {"a": 13.157, "b": 4.196, "c": 13.163, "beta": 112.34}, "sites": [["Sb", "2e", 0.0626, 0.25, 0.3101], ["Sb", "2e", 0.4157, 0.25, 0.8566], ["Sb", "2e", 0.6474, 0.25, 0.5666], ["As", "2e", 0.8007, 0.25, 0.0378], ["Te", "2e", 0.0518, 0.25, 0.9119], ["Te", "2e", 0.249, 0.25, 0.2529], ["Te", "2e", 0.399, 0.25, 0.0683], ["Te", "2e", 0.4418, 0.25, 0.6136], ["Te", "2e", 0.768, 0.25, 0.2225], ["Te", "2e", 0.8678, 0.25, 0.5258]], "relaxed_in": "r²SCAN+rVV10", "starting_structure": "a calculated one from the Alexandria database", "slab": {"atoms": 40, "thickness_A": 24.4, "surface_cell": {"a": 4.2, "b": 13.16, "gamma": 90.0}}}, "ground_state": {"method": "r²SCAN+rVV10", "program": "dft", "energy_above_hull_meV_per_atom": 42, "magnetic_order": "none"}, "notes_on_the_results": {"notes": ["The cut breaks 1.8 Sb–Te (3.34 Å) bonds per nm², besides 5.4 Sb–Te (3.44 to 3.60 Å) contacts, for the two new faces together.", "The remaining notes are on the crystal's structure and ground state.", "The ground state's band edges weren't searched for again with spin–orbit coupling, so its gap with that may be too wide."]}, "run_times": {"this_property": ["The learned potential PET-OMat, first guess at the structure, which DFT may not use (20 atoms): 10 s on 4 vCPUs (AMD EPYC).", "The learned potential PET-OMat, screening and relaxations of candidate slabs, 3 runs (at most 128 atoms): from 70 s (1 face) to 9.1 min (14 faces) on 16 vCPUs, summing to 12 min.", "r²SCAN+rVV10 relaxation in a fixed cell (40 atoms, 6 k-points, cell with vacuum, 8 steps): 36 s on 16 vCPUs (AMD EPYC).", "r²SCAN+rVV10 relaxation in a fixed cell (20 atoms, 12 k-points, cell with vacuum, 6 steps): 1.7 min on 4 vCPUs (AMD EPYC 9R45).", "r²SCAN+rVV10 single point, 4 runs: from 32 s (20 atoms, 84 k-points) to 2.0 min (20 atoms, 21 k-points, cell with vacuum) on 4 vCPUs, summing to 4.5 min.", "r²SCAN+rVV10 relaxation in a fixed cell, 6 runs (cell with vacuum): from 31 s (20 atoms, 12 k-points, 7 steps) to 2.1 min (40 atoms, 12 k-points, 9 steps) on 16 vCPUs (AMD EPYC), summing to 7.3 min.", "r²SCAN+rVV10 single point, 10 runs: from 15 s (20 atoms, 14 k-points, cell with vacuum) to 74 s (60 atoms, 14 k-points, cell with vacuum) on 16 vCPUs (AMD EPYC), summing to 6.2 min.", "r²SCAN+rVV10 single point, 3 runs (20 atoms, 8 k-points, cell with vacuum): 33 to 39 s each on 4 vCPUs (AMD EPYC), summing to 1.8 min.", "r²SCAN+rVV10 single point with band energies, 5 runs: from 13 s (20 atoms, 36 k-points, bands at 1 k-point) to 2.0 min (60 atoms, 14 k-points, bands at 15 k-points, cell with vacuum) on 16 vCPUs (AMD EPYC), summing to 6.7 min.", "HSE06 single point with band energies, 3 runs (20 atoms, 18 k-points): from 46 s (bands at 3 k-points) to 67 s (bands at 11 k-points) on 32 vCPUs (AMD EPYC), summing to 3.0 min.", "HSE06 single point, 4 runs (cell with vacuum): from 82 s (20 atoms, 8 k-points) to 3.2 min (40 atoms, 4 k-points) on 16 vCPUs (AMD EPYC), summing to 7.8 min.", "Together these used 13 vCPU-hours.", "These runs were for 4 cuts of its faces together."]}}